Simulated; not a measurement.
{"formula": "Co3In4", "space_group": "R-3m", "property": "relaxed structure and formation energy", "method": {"name": "r²SCAN", "program": "dft", "known_error": "On magnetic metals in our tests, it missed measured formation enthalpies by 0.08 eV per atom and volumes by 2% on average. Its competing phases and elements may have used any of our builds. Put on one zero, their energies agreed within 0.13 meV per atom in nine of ten, but about one magnetic run in fifty ended in another state."}, "notes": ["A learned potential took the relaxation's first steps, and DFT finished it. No distortion of lower symmetry was looked for, except any that an order of spins or orbitals brings, so the crystal may be unstable against one.", "The hull is built from a list of measured and predicted phases of these elements, in the same method. Most of those were relaxed by a learned potential and then loosely by DFT, which in a few left the potential's cell as it was.", "In our tests the cohesive energies of 22 transition metals missed by 0.4 eV per atom on average, and a compound carries its elements' errors in proportion.", "The states at the Fermi level are averaged over about 0.1 eV.", "A label such as Co1 counts that element's sites, in the structure's order.", "Our list of phases has no other structure of this formula, so none was compared.", "r²SCAN puts the magnetic metals Cr, Fe and Co too low in energy beside many of their compounds, so one that has been made can seem unstable, most of all where that element is among its competing phases. In our tests, the formation energies of CoSb, Co₂P, Zr₂Co, HfCo₂, FeGe, FeSi and Cr₃Si lay about 0.1 to 0.2 eV per atom above measured ones, but those of Pt's alloys with Cr or Fe (CrPt₃, FePt, FePt₃ and Fe₃Pt) lay about as far below.", "r²SCAN can give a metal moments that are too large, or that the real one lacks, and can choose the wrong order."], "caution": "Some of these results are doubtful; see the notes after them.", "structure": {"cell": {"a": 4.408, "c": 21.361}, "sites": [["Co", "3a", 0, 0, 0], ["Co", "6c", 0, 0, 0.2528], ["In", "6c", 0, 0, 0.1274], ["In", "6c", 0, 0, 0.3774]], "relaxed_in": "r²SCAN", "before_relaxation": {"source": "a guess, made by putting other elements into a known structure and scaling its cell", "space_group": "R-3m", "cell": {"a": 4.342, "c": 21.005}, "sites": [["Co", "3a", 0, 0, 0], ["Co", "6c", 0, 0, 0.2535], ["In", "6c", 0, 0, 0.1286], ["In", "6c", 0, 0, 0.38]]}}, "values": {"formation_energy_eV_per_atom": 0.137, "energy_above_hull_meV_per_atom": 146, "cohesive_energy_eV_per_atom": 3.26, "band_gap_eV": 0.0, "states_at_fermi_level_per_eV_per_atom": 0.59, "unenhanced_sommerfeld_coefficient_mJ_per_K2_per_mol_of_atoms": 1.39, "density_g_per_cm3": 8.82, "volume_Å3_per_atom": 17.12, "magnetic_order": "antiferromagnetic", "kind_of_order_is_decided_in_this_method": true, "net_moment_μB_per_formula_unit": 0.0, "dimensions_of_bonding": 3, "is_polar": false, "nearest_neighbours_Å": {"Co–In": 2.66}, "neighbours": {"Co1": "8 In (6 at 2.71 and 2 at 2.72 Å) and 6 Co at 3.07 Å", "Co2": "8 In (4 at 2.66, 1 at 2.68 and 3 at 2.74 Å) and 3 Co at 3.07 Å", "In1": "5 Co (1 at 2.68, 1 at 2.72 and 3 at 2.74 Å) and 6 In (3 at 3.05 and 3 at 3.11 Å)", "In2": "7 Co (4 at 2.66 and 3 at 2.71 Å) and 6 In (3 at 3.11 and 3 at 3.17 Å)"}, "lowest_mixture_of_other_formulas": [{"formula": "CoIn3", "space_group": "P4_2/mnm", "share_of_atoms": 0.762, "formation_energy_eV_per_atom": -0.011, "structure_is_from": "the Materials Project"}, {"formula": "Co", "share_of_atoms": 0.238}], "energy_above_that_mixture_meV_per_atom": 146}, "notes_on_the_results": {"notes": ["The formation energy is relative to ferromagnetic fcc Co (lower in r²SCAN than its usual form) and tetragonal In.", "In its magnetic order, a distortion strains the crystal by up to 0.6% and shifts atoms by up to 0.02 Å, which is averaged out in the structure that is given."]}, "run_times": {"relaxation_and_ground_state": ["The learned potential PET-OMat, first guess at the structure, which DFT may not use (7 atoms): 9 s on 4 vCPUs (AMD EPYC).", "r²SCAN single point, 6 runs (7 atoms): from 8 s (108 k-points, spin-polarised) to 35 s (864 k-points, spin-polarised) on 4 vCPUs (AMD EPYC), summing to 1.9 min.", "r²SCAN single point, 8 runs (14 atoms, spin-polarised): from 7 s (196 k-points, light settings) to 2.8 min (432 k-points) on 16 vCPUs, summing to 4.3 min.", "r²SCAN relaxation, 3 runs (spin-polarised): from 14 s (7 atoms, 392 k-points, 5 steps) to 22 s (14 atoms, 150 k-points, 5 steps) on 16 vCPUs (AMD EPYC), summing to 51 s.", "r²SCAN single point with band energies (14 atoms, 432 k-points, bands at 265 k-points, spin-polarised): 50 s on 16 vCPUs (AMD EPYC).", "Together these used 1.7 vCPU-hours."]}}